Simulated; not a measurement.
{"formula": "V6CrMn2", "space_group": "C2/m", "property": "magnetic ground state among collinear orders", "method": {"name": "r²SCAN", "program": "dft", "known_error": "On metals of V to Ni other than oxides and halides in our tests, it told rightly whether a magnet has a net moment or is an antiferromagnet in 82 of 96, made strong magnets' net moments 14% too large on average, and gave moments to 13 of 22 that have no magnetic order. Its competing phases and elements may have used any of our builds. Put on one zero, their energies agreed within 0.13 meV per atom in nine of ten, but about one magnetic run in fifty ended in another state."}, "notes": ["The moments are spins alone, and a site's is that within a sphere whose radius is about 0.4 of its atom's shortest bond.", "A label such as V1 counts that element's sites, in the structure's order.", "r²SCAN puts the magnetic metals Cr, Fe and Co too low in energy beside many of their compounds, so one that has been made can seem unstable, most of all where that element is among its competing phases.", "Plain r²SCAN's moments in the antiferromagnetic metals that we tested were about right where the measured ones are large, but 1 to 2 μB too high where those are about 2 μB or less. Plain r²SCAN also gives moments, small or large, to many metals that have no magnetic order."], "caution": "Some of these results are doubtful; see the notes after them.", "structure": {"cell": {"a": 9.29, "b": 2.929, "c": 8.901, "beta": 107.3}, "sites": [["V", "4i", 0.0016, 0, 0.3332], ["V", "4i", 0.3327, 0, 0.4431], ["V", "4i", 0.3332, 0, 0.1114], ["Cr", "2a", 0, 0, 0], ["Mn", "4i", 0.3338, 0, 0.78]], "relaxed_in": "r²SCAN", "starting_structure": "a calculated one from the Alexandria database"}, "values": {"magnetic_order": "antiferromagnetic", "kind_of_order_is_decided_in_this_method": true, "net_moment_μB_per_formula_unit": 0.0, "site_moments_μB": {"V1": [0.75, -0.75], "V2": [0.48, -0.48], "V3": [1.21, -1.21], "Cr": [2.1, -2.1], "Mn": [2.2, -2.2]}, "list_of_orders": [{"order": "the ground state's order (spins opposed in all of the Mn–V3 pairs at 2.53 Å and all of the Cr–Mn pairs at 2.56 Å)", "energy_meV_per_magnetic_atom": -52}, {"order": "Cr opposed to Mn (spins opposed in all of the Cr–Mn pairs at 2.56 Å) (no moment on V)", "energy_meV_per_magnetic_atom": 0}]}, "ground_state": {"method": "r²SCAN", "program": "dft", "energy_above_hull_meV_per_atom": 46}, "notes_on_the_results": {"notes": ["By their coarse meshes of k-points, the list's energies can be several meV off.", "Spins are opposed in all of the Mn–V3 pairs at 2.53 Å and in all of the Mn–V1 pairs at 2.53 Å.", "This is the lowest state found from 78 collinear starts. The list's distances and energies, per magnetic atom, are from rougher runs with fewer k-points, on one structure close to the final one. With the two compared states relaxed and with the full k-points, this state lies 30 meV per magnetic atom below the state that parallel spins led to. Some spins of a parallel start turned over by themselves, so there is no relaxed parallel state to compare with. The atoms that count as magnetic here are 2/3 of the V, all of the Cr and all of the Mn."]}}